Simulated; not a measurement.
{"formula": "Tl3NbSe2S2", "space_group": "Fmm2", "property": "effective masses", "method": {"name": "r²SCAN+rVV10 without spin–orbit coupling or phonons, as the bare bands' conductivity masses, averaged over each edge's carriers at 300 K", "program": "The DFT code and BoltzTraP2 26.3.1", "known_error": "Without spin–orbit coupling, masses in compounds of Tl, Pb, Bi, Po or At can be far off, and in our tests on two lead chalcogenides were about four times the measured ones or more."}, "notes": ["A carrier's mass is the harmonic mean over directions.", "The distance to the next band is the least at one k-point, among the states within 0.1 eV of the edge.", "Spin–orbit coupling on its heavy atoms can change the masses markedly.", "Coordinates of k are in the reciprocal axes of the conventional cell.", "The remaining notes are on the crystal's structure and ground state.", "The gap in r²SCAN+rVV10 is typically 20 to 30% too narrow, by our tests.", "With spin–orbit coupling a gap in r²SCAN+rVV10 is usually too narrow, so it needn't be nearer the real one than the gap without."], "structure": {"cell": {"a": 10.596, "b": 11.299, "c": 7.79}, "sites": [["Tl", "4a", 0, 0, 0], ["Tl", "8b", 0.25, 0.25, 0.054], ["Nb", "4a", 0, 0, 0.5083], ["Se", "8c", 0, 0.1781, 0.3354], ["S", "8d", 0.1723, 0, 0.681]], "relaxed_in": "r²SCAN+rVV10", "starting_structure": "a calculated one, made by putting other elements into a structure from the Materials Project or the Crystallography Open Database and relaxing it with the learned potential PET-OMat"}, "values": {"electron_mass_mₑ": 1.3, "electron_masses_by_direction_mₑ": {"along b": 0.95, "along c": 1.3, "along a": 1.8}, "electron_density_of_states_mass_mₑ": 1.9, "effective_density_of_conduction_states_at_300_K_per_cm3": 6.6e+19, "conduction_bottom_at": "zone-boundary point k = (1, 0, 0)", "distance_to_the_next_conduction_band_eV": 0.04, "hole_mass_mₑ": 0.58, "hole_masses_by_direction_mₑ": {"along a": 0.33, "along c": 0.75, "along b": 1.3}, "hole_density_of_states_mass_mₑ": 0.66, "effective_density_of_valence_states_at_300_K_per_cm3": 1.3e+19, "valence_top_at": "zone-boundary point k = (1, 0, 0)", "distance_to_the_next_valence_band_eV": 0.42}, "ground_state": {"method": "r²SCAN+rVV10", "program": "dft", "energy_above_hull_meV_per_atom": 13, "magnetic_order": "none"}, "run_times": {"this_property": ["r²SCAN+rVV10 single point with band energies, 2 runs (8 atoms, 36 k-points): 13 s (bands at 57 k-points) and 16 s (bands at 35 k-points) on 4 vCPUs.", "r²SCAN+rVV10 single point with band energies, 4 runs (8 atoms, 36 k-points): from 11 s (bands at 283 k-points) to 29 s (bands at 258 k-points) on 16 vCPUs, summing to 81 s.", "BoltzTraP2, band interpolation and Boltzmann transport (8 atoms, 5 bands, 597 irreducible k-points): 21 s on 4 vCPUs (Intel Xeon).", "Together these used 25 vCPU-minutes."]}}